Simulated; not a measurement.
{"formula": "SnGe2Br6", "space_group": "P-3m1", "property": "band gap", "method": {"name": "HSE06, without phonons or spin–orbit coupling, but for the values that name the coupling", "program": "dft", "known_error": "In our tests on 31 oxides and halides of Zn, Cd, Ga, In, Ge, Sn or Sb, HSE06's gap was nearly always narrower than the measured one, by 0.55 eV on average."}, "notes": ["HSE06's band edges were sought on its k-mesh, at points where the ground state's bands lie at or near their edges, and where its own levels pointed to a narrower gap. So a place that symmetry doesn't fix is usually taken from those bands, and is only rough.", "The change that spin–orbit coupling makes to the gap is from HSE06 made self-consistent with it.", "Coordinates of k are in the reciprocal axes of the conventional cell."], "values": {"band_gap_eV": 2.59, "gap_type": "indirect, but nearly direct", "valence_top_at": "near k = (0.07, 0.07, 0.5)", "conduction_bottom_at": "A", "least_direct_gap_eV": 2.62, "least_direct_gap_at": "A", "band_gap_with_spin_orbit_eV": 2.56, "least_direct_gap_with_spin_orbit_eV": 2.57}, "structure": {"cell": {"a": 4.076, "c": 19.178}, "sites": [["Sn", "1a", 0, 0, 0], ["Ge", "2d", "1/3", "2/3", 0.3374], ["Br", "2c", 0, 0, 0.2556], ["Br", "2d", "1/3", "2/3", 0.0942], ["Br", "2d", "1/3", "2/3", 0.5808]], "relaxed_in": "r²SCAN+rVV10", "starting_structure": "a calculated one from the Open Quantum Materials Database"}, "ground_state": {"method": "r²SCAN+rVV10", "program": "dft", "energy_above_hull_meV_per_atom": 38, "band_gap_eV": 2.09, "band_gap_with_spin_orbit_eV": 2.06, "magnetic_order": "none"}, "notes_on_the_results": {"notes": ["At their nearest, the two edges' k-points lie 0.21 Å⁻¹ apart."]}, "run_times": {"this_property": ["HSE06 single point with band energies, 2 runs (9 atoms): 10 s (16 k-points, bands at 2 k-points) and 22 s (36 k-points, bands at 3 k-points) on 16 vCPUs (Intel Xeon).", "HSE06+SOC single point with band energies (9 atoms, 16 k-points, bands at 2 k-points): 89 s on 16 vCPUs (Intel Xeon).", "Together these used 32 vCPU-minutes."]}}